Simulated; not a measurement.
{"formula": "Pt2Cu3Zn6", "space_group": "P1", "property": "orbital make-up of the electronic states", "method": {"name": "r²SCAN, with Löwdin's projections of the states", "program": "our DFT code", "known_error": "In our tests on 61 crystals, our DFT code and VASP agreed within 0.05 eV on a centre and 1 point on a share nine times in ten, but another choice of orbitals often changes a share by 10 to 60% of itself, and typically moves a centre by 0.1 eV, or by 0.3 for an early metal's d and 0.7 for a metal's p."}, "notes": ["Our DFT code projects the states on free atoms' orbitals, made orthogonal by Löwdin's method, and our own script averages over energy, so counts and shares are approximate.", "A shell's centre is the mean energy of the middle 80% of its filled states, over all its element's atoms, and its marks are the means around their 10% and 90% points. Its count includes its share of the bonds, so a formally empty shell has one too.", "In our tests against measurement (in arXiv:1505.05245 and arXiv:2007.11150), r²SCAN put the d states of Zn and Cd 1.6 to 3.2 eV too high.", "Energies are from the Fermi level, and states are counted down to −12 eV, or −17 for Zn 3d. A shell may have gaps between its marks, so its centre is a mean and needn't be a level. Weight in a distant band can pull a mark far out, and the centre too.", "Densities of states are of both spins, and are converged to about 5%, except beside narrow peaks and in dips. Those at the Fermi level are averaged over about 0.1 eV, so beside a steep edge they take in its tail.", "These states are calculated without spin–orbit coupling, which would split Pt 5d."], "caution": "Some of these results are doubtful; see the notes after them.", "values": {"filled_shells": {"Pt 5d": {"electrons_per_atom": 9.3, "centre_eV": -3.6, "lower_mark_eV": -6.1, "upper_mark_eV": -1.7}, "Cu 3d": {"electrons_per_atom": 9.8, "centre_eV": -3.21, "lower_mark_eV": -4.5, "upper_mark_eV": -2.1}, "Zn 3d": {"electrons_per_atom": 10.0, "centre_eV": -7.79, "lower_mark_eV": -8.4, "upper_mark_eV": -7.1}}, "states_at_the_fermi_level_per_eV_per_atom": 0.25, "mean_states_per_eV_per_atom_in_ranges_from_the_fermi_level": {"−1.5 to 0 eV": 0.33, "−0.3 to 0 eV": 0.25, "0 to 0.3 eV": 0.25, "0 to 1.5 eV": 0.25}, "shares_at_the_fermi_level_percent": {"Pt 5d": 14, "Cu 3d": 8, "Zn 3d": 1, "the rest": 76}, "states_at_the_fermi_level_per_eV_per_atom_of_its_element": {"Pt 5d": 0.19, "Cu 3d": 0.071, "Zn 3d": 0.007}}, "structure": {"cell": {"a": 4.561, "b": 6.02, "c": 5.981, "alpha": 108.01, "beta": 104.77, "gamma": 97.86}, "sites": [["Pt", "1a", 0, 0, 0], ["Pt", "1a", 0.0821, 0.7956, 0.3674], ["Cu", "1a", 0.6256, 0.6987, 0.5514], ["Cu", "1a", 0.7021, 0.523, 0.8999], ["Cu", "1a", 0.8996, 0.1734, 0.6365], ["Zn", "1a", 0.1601, 0.6225, 0.7264], ["Zn", "1a", 0.255, 0.4451, 0.0844], ["Zn", "1a", 0.3556, 0.2558, 0.4614], ["Zn", "1a", 0.4507, 0.0713, 0.8088], ["Zn", "1a", 0.5484, 0.8871, 0.1902], ["Zn", "1a", 0.8014, 0.3492, 0.2723]], "relaxed_in": "r²SCAN", "starting_structure": "a calculated one from the Alexandria database"}, "ground_state": {"method": "r²SCAN", "program": "our DFT code", "energy_above_hull_meV_per_atom": 58, "magnetic_order": "none"}, "notes_on_the_results": {"notes": ["Within 1.5 eV of the Fermi level the density of states, per eV and atom and averaged over about 0.1 eV, is highest (0.47) at the lower end of that range. Within 1.5 eV of the Fermi level it is lowest (0.23) at the upper end of that range.", "The rest of the states lies in shells that aren't named, such as most elements' outer s, or in no orbital, as between the atoms. At the Fermi level it is so large that the named shells are a poor description. Most metals' empty p shells aren't projected on, so their neighbours' counts and shares take in part of that weight."]}, "run_times": {"this_property": ["Our DFT code, r²SCAN single point with density of states (11 atoms, 392 k-points, 2,160-point k-mesh for the density of states): 2.3 min on 16 vCPUs (AMD EPYC)."]}}